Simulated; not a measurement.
{"series": "CHCCH(CH)O*, on the clean faces of conductors", "what_changes": "the face", "about": "These values are gathered from the members' own records, and the series may have further members that aren't given here. A pair of members is compared in the methods that have both. The methods disagree on it if two put it in opposite orders, each by more than any stated margin, and it's otherwise too close to tell if one is within that margin. Signs are counted likewise. A percentage is null where the mean size is within the margin. Agreement between methods doesn't show that they're right.", "quantities": [{"quantity": "the energy of 4 CH4(g) + H2O(g) → CHCCH(CH)O* + 7.5 H2(g), in eV", "methods_and_checks": ["Plane-wave PAW DFT. rev-vdW-DF2 made the structures and vibrations, from starts that learned potentials proposed, and r²SCAN+rVV10, optB88-vdW and RPBE are single points on those structures. optB88-vdW is close kin to rev-vdW-DF2, so their agreement shows little, and RPBE has no dispersion, so it binds large fragments too weakly. A star marks what is adsorbed. Each fragment is alone in its cell on a clean face, where a film that grows is crowded and rough. Energies are electronic, with no zero-point energy unless they say so. Against 9 binding energies of H, O and small molecules on Ru, Rh and Ir, derived from measurements, the mean absolute error was 0.33 eV (29% of the mean size) in rev-vdW-DF2, 0.49 (43%) in r²SCAN+rVV10, 0.33 (29%) in optB88-vdW and 0.29 (25%) in RPBE. In rev-vdW-DF2, all of them were too strong. RPBE's error is mostly that of NH₃ and two alkanes, which it binds too weakly or not at all. In rev-vdW-DF2, 7 differences between them of over 0.2 eV (0.61 on average) were 25% off, and 100% had the right sign. So rev-vdW-DF2 missed our pass mark (0.2 eV and 25%, with differences under 50% off and 85% right in sign). Trends between faces are barely tested. No measured case had a halogen, a precursor or a large ligand, or was on Mo or a compound."], "members": [{"member": "Ir(100)", "rev-vdW-DF2": 3.9, "r²SCAN+rVV10": 4.21, "optB88-vdW": 4.02, "RPBE": 5.81}, {"member": "Rh(100)", "rev-vdW-DF2": 4.42, "r²SCAN+rVV10": 4.74, "optB88-vdW": 4.49, "RPBE": 6.37}], "agreement": {"margin": 0.05, "all methods but RPBE": {"on_each_member's_sign": {"agree": 2, "disagree": 0}, "on_each_pair's_order": {"agree": 1, "disagree": 0}}, "all methods": {"on_each_member's_sign": {"agree": 2, "disagree": 0}, "on_each_pair's_order": {"agree": 1, "disagree": 0}}, "r²SCAN+rVV10 against rev-vdW-DF2": {"on_each_member's_sign": {"agree": 2, "disagree": 0}, "on_each_pair's_order": {"agree": 1, "disagree": 0}, "mean_difference": 0.315, "mean_absolute_difference_as_percent_of_the_mean_size": 7.6, "mean_absolute_difference_in_changes_between_members_as_percent_of_their_mean_size": 1.9}, "optB88-vdW against rev-vdW-DF2": {"on_each_member's_sign": {"agree": 2, "disagree": 0}, "on_each_pair's_order": {"agree": 1, "disagree": 0}, "mean_difference": 0.095, "mean_absolute_difference_as_percent_of_the_mean_size": 2.3, "mean_absolute_difference_in_changes_between_members_as_percent_of_their_mean_size": 9.6}, "RPBE against rev-vdW-DF2": {"on_each_member's_sign": {"agree": 2, "disagree": 0}, "on_each_pair's_order": {"agree": 1, "disagree": 0}, "mean_difference": 1.93, "mean_absolute_difference_as_percent_of_the_mean_size": 46.4, "mean_absolute_difference_in_changes_between_members_as_percent_of_their_mean_size": 7.7}}}]}